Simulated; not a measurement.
{"formula": "SrCaAuAs", "space_group": "F-43m", "property": "lattice thermal conductivity", "of": {"temperature_K": 300}, "method": {"name": "the phonons' Boltzmann equation with three-phonon, four-phonon and isotope scattering, and wave-like tunnelling between branches, on forces from r²SCAN+rVV10", "program": "The DFT code, phono3py 4.13 and FourPhonon 1.3, with our own scripts for the force constants", "known_error": "In our test of r²SCAN near 300 K on 7 crystals with such strongly damped phonons, it was typically a factor of 1.4 from the measured value, and mostly too low."}, "notes": ["Sr and Ca are ordered here on sites with like surroundings, over which a real sample may mix them at random. The conductivity is the ordered model's. Scattering by disorder is left out, so the disordered alloy's may be several times lower, above all where it mixes unlike masses.", "The conductivity is a mean over directions, for the perfect lattice as it is at 0 K, whether or not that survives to this temperature.", "The force constants were fitted to the forces in 84 randomly displaced supercells, with Born charges found by perturbation theory with r²SCAN.", "The strongest bonds set the cubic forces' share, which says little of a loosely held atom.", "The carriers' medians are weighted by the heat that each mode carries, and that of the free path needn't be the product of the other two. These medians follow whichever modes still carry the heat, so more scattering can raise them.", "Branches are counted from the lowest at each wavevector.", "The phonons' mesh has 3,375 wavevectors, and a listed mode's share of the heat is that of all its equivalent wavevectors together. The modes nearest Γ also stand for the longer waves that the mesh misses, so their shares, and those of the lowest frequencies, depend on the mesh.", "Tunnelling between branches is in the conductivity, and is left out of the shares of the heat and of the medians.", "Wavevectors q are in the reciprocal axes of the conventional cell.", "The values leave out spin–orbit coupling."], "caution": "Some of these results are doubtful; see the notes after them.", "structure": {"cell": {"a": 7.382}, "sites": [["Sr", "4a", 0, 0, 0], ["Ca", "4b", 0.5, 0.5, 0.5], ["Au", "4c", 0.25, 0.25, 0.25], ["As", "4d", 0.75, 0.75, 0.75]], "relaxed_in": "r²SCAN+rVV10", "starting_structure": "a calculated one from the Alexandria database"}, "values": {"conductivity_W_per_m_K": 1.1, "isotopically_pure_conductivity_W_per_m_K": 1.1, "conductivity_in_100_nm_grains_W_per_m_K": 0.9, "frequency_below_which_heat_is_carried_in_100_nm_grains_cm-1": {"50%": 96, "90%": 162}, "percent_of_heat_by_the_lowest_three_branches_in_100_nm_grains": 40, "lattice_thermal_diffusivity_mm2_per_s": 0.69, "isochoric_heat_capacity_MJ_per_m3_K": 1.61, "heat_carriers": {"median_free_path_nm": 5.4, "median_speed_km_per_s": 1.7, "median_lifetime_ps": 3.4, "percent_of_heat_capacity_that_carries_half_the_heat": 1.8}, "frequency_below_which_heat_is_carried_cm-1": {"50%": 36, "90%": 154}, "percent_of_heat_by_frequency_cm-1": {"0 to 20": 27, "20 to 40": 24, "40 to 60": 1, "60 to 80": 2, "80 to 100": 9, "100 to 120": 14, "120 to 140": 10, "140 to 160": 4, "160 to 180": 5, "over 180": 4}, "percent_of_heat_by_branch": {"1": 15, "2": 20, "3": 17, "4": 2, "5": 3, "6": 13, "7 to 12": 29}, "modes_that_carry_the_most_heat": [{"branch": 3, "at": "q = (2/15, 0, 0)", "equivalent_wavevectors": 6, "frequency_cm-1": 23, "speed_km_per_s": 3.4, "lifetime_ps": 43, "percent_of_heat": 6.5}, {"branch": 2, "at": "q = (2/15, 2/15, 0)", "equivalent_wavevectors": 12, "frequency_cm-1": 20, "speed_km_per_s": 1.9, "lifetime_ps": 70, "percent_of_heat": 5.6}, {"branch": 3, "at": "q = (1/15, 1/15, 1/15)", "equivalent_wavevectors": 8, "frequency_cm-1": 18, "speed_km_per_s": 3.2, "lifetime_ps": 28, "percent_of_heat": 5.3}, {"branch": 2, "at": "q = (1/15, 1/15, 1/15)", "equivalent_wavevectors": 8, "frequency_cm-1": 12, "speed_km_per_s": 2.2, "lifetime_ps": 56, "percent_of_heat": 4.8}, {"branch": 1, "at": "q = (1/15, 1/15, 1/15)", "equivalent_wavevectors": 8, "frequency_cm-1": 12, "speed_km_per_s": 2.2, "lifetime_ps": 56, "percent_of_heat": 4.8}, {"branch": 2, "at": "q = (1/5, 1/15, 1/15)", "equivalent_wavevectors": 24, "frequency_cm-1": 20, "speed_km_per_s": 1.8, "lifetime_ps": 21, "percent_of_heat": 2.7}, {"branch": 1, "at": "q = (1/5, 1/15, 1/15)", "equivalent_wavevectors": 24, "frequency_cm-1": 19, "speed_km_per_s": 1.8, "lifetime_ps": 18, "percent_of_heat": 2.2}, {"branch": 3, "at": "q = (1/5, 1/15, 1/15)", "equivalent_wavevectors": 24, "frequency_cm-1": 34, "speed_km_per_s": 2.5, "lifetime_ps": 8.3, "percent_of_heat": 2.0}], "heat_capacity_weighted_anharmonic_linewidth_percent_of_frequency": 6.2, "cubic_forces_at_classical_thermal_displacements_percent_of_harmonic": 23, "four_phonon_percent_of_heat_carrying_phonons_scattering": 14, "tunnelling_percent_of_conductivity": 13}, "ground_state": {"method": "r²SCAN+rVV10", "program": "dft", "energy_above_hull_meV_per_atom": 81, "magnetic_order": "none"}, "notes_on_the_results": {"notes": ["The conductivity would be 15% higher without four-phonon scattering, and 1% lower in the relaxation-time approximation.", "Our own correction for the longest sound waves, which phono3py's mesh samples poorly, gives 10% of the conductivity.", "The grains' walls are taken to scatter every phonon. The conductivity in grains includes 0.15 W/(m K) of tunnelling, which was calculated again with the walls' scattering added to the modes' widths.", "Tunnelling isn't calculated again for the mean values without four-phonon scattering and with one isotope of each element, but is held at 0.15 W/(m K).", "By the fitted force constants, the lowest optical mode at Γ is 69 cm⁻¹, with 49% of its kinetic energy on Au, 32% on As and 13% on Sr; and the lowest mode of the waves that double the cell, at L, is 39 cm⁻¹, moving the atoms mostly across the wavevector, with 92% of its kinetic energy on Au. Under 40 cm⁻¹ the fit can be off by tens of cm⁻¹, and can hide a weak instability. A mode can be low because its atoms are heavy, so these shares needn't show which atom is held most loosely.", "At 300 K its phonons are strongly damped. Heat then also shifts their frequencies, which is left out, and can change the value by a third or more.", "A separate calculation of its harmonic spectrum, by frozen waves, found no imaginary mode at its own wavevectors.", "The remaining notes are on the crystal's structure and ground state.", "At its size, the gap in r²SCAN+rVV10 is typically 20 to 40% too narrow, by our tests, and can be under half the real one."]}, "run_times": {"this_property": ["Drawing of randomly displaced supercells: 1 s on 4 vCPUs (AMD EPYC).", "r²SCAN+rVV10 single point, 88 runs: from 8 s (20 atoms, 36 k-points) to 32 s (32 atoms, 30 k-points) on 16 vCPUs, summing to 27 min.", "r²SCAN DFPT permittivity and Born charges with their ground state (4 atoms, 6×6×6 k-mesh, 10×10×10 k-mesh for the density and further k-points of its own for the field's response): 1.7 min on 4 vCPUs (AMD EPYC).", "phono3py and FourPhonon, phonon Boltzmann transport with three-phonon scattering and randomly sampled four-phonon processes, after a fit of force constants to given forces (4 atoms, 3,375 three-phonon q-points): 1.9 min on 16 vCPUs (AMD EPYC).", "Together these used 7.8 vCPU-hours."]}}